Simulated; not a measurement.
{"formula": "Ti6Pd5Zn", "space_group": "Cmmm", "property": "plasma frequency and Fermi velocity", "method": {"name": "r²SCAN", "program": "The DFT code and BoltzTraP2 26.3.1", "known_error": "In our tests on 28 metals, its plasma frequencies missed the measured ones by 13% in the median and were mostly too high, most of all in the magnets Fe and FeSn, at 1.7 and 2.6 times the measured."}, "notes": ["BoltzTraP2 interpolated the bands from 3474 irreducible k-points. The sums over the Fermi surface are at 300 K, without spin–orbit coupling. The plasma frequency is Drude's, unscreened. All electrons are taken to have one mean free path λ, which isn't calculated. Correlations that make electrons heavier are left out.", "These are the figures of the magnetic order that is given, and can change much with that order.", "The remaining notes are on the crystal's structure and ground state.", "r²SCAN can give a metal moments that are too large, or that the real one lacks, and can choose the wrong order."], "structure": {"cell": {"a": 3.983, "b": 11.973, "c": 7.764}, "sites": [["Ti", "4k", 0, 0, 0.2485], ["Ti", "8n", 0, 0.3331, 0.2494], ["Pd", "2b", 0.5, 0, 0], ["Pd", "4i", 0, 0.1669, 0], ["Pd", "4j", 0, 0.164, 0.5], ["Zn", "2c", 0.5, 0, 0.5]], "relaxed_in": "r²SCAN", "starting_structure": "a calculated one from the Alexandria database"}, "values": {"plasma_frequency_eV": 4.09, "rms_fermi_velocity_1e5_m_per_s": 3.47, "resistivity_times_mean_free_path_1e-16_ohm_m2": 10.8, "lowest_plasma_frequency_eV": 3.68, "highest_plasma_frequency_eV": 4.58, "resistivity_times_mean_free_path_along_best_axis_1e-16_ohm_m2": 9.3, "resistivity_times_mean_free_path_along_worst_axis_1e-16_ohm_m2": 12.5}, "ground_state": {"method": "r²SCAN", "program": "dft", "energy_above_hull_meV_per_atom": 47, "magnetic_order": "antiferromagnetic"}, "notes_on_the_results": {"notes": ["The plasma frequency is 4.58 eV along c, 3.94 along a and 3.68 along b, with a root mean square of 4.09. On their own k-mesh, these sums have 0.82 states per eV and atom at the Fermi level.", "The resistivity times λ is 9.30 × 10⁻¹⁶ Ω m² along c, 11.0 along a and 12.5 along b, with a harmonic mean of 10.8."]}, "run_times": {"this_property": ["r²SCAN single point with band energies, 19 runs (12 atoms, 540 k-points, spin-polarised): from 60 s (bands at 81 k-points) to 2.6 min (bands at 434 k-points) on 16 vCPUs (Intel Xeon), summing to 35 min.", "BoltzTraP2, band interpolation and Boltzmann transport, 4 runs (12 atoms): from 5 s (18 bands, 81 irreducible k-points) to 14 s (22 bands, 1,254 irreducible k-points) on 4 vCPUs (Intel Xeon), summing to 32 s.", "BoltzTraP2, band interpolation and Boltzmann transport (12 atoms, 22 bands, 3,474 irreducible k-points): 48 s on 32 vCPUs (AMD EPYC).", "Together these used 9.7 vCPU-hours."]}}